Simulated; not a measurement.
{"material": "amorphous Al₈₈Zr₁₂ oxide", "family": "optical oxide films and glasses", "design": {"base": "Al", "second": "Zr", "second_percent": 12, "third": null, "third_percent": 0, "fourth": null, "fourth_percent": 0}, "nominal_atomic_percent": {"Al": 34.38, "O": 60.94, "Zr": 4.69}, "method": "The learned potential PET-MAD-S 1.6 cooled 6 melts of about 99 atoms (starting temperature 3000 to 3400 K) at 66 to 75 K/ps, with its pressure corrected to DFT's, to 45% of their starting temperature, and then to 300 K in a few ps. r²SCAN+rVV10 then relaxed each glass's atoms and volume at 0 K. Springs kept the hot anions from pairing. So fast a quench leaves more disorder than a real glass has, and the composition may really crystallise or unmix. VASP then calculated the cells in r²SCAN+rVV10 at one k-point, without spin. A cell counts as relaxed if no force is over 0.15 eV/Å. A learned potential proposes how the ions follow a strain or a field, and directions in which it slides are pinned. That can leave one cell's modulus a fifth too high. The moduli are Voigt's averages, an upper bound. Neighbours are counted within 1.32 times the cation's usual distance to its three nearest anions, and their means are over the cations. The mean bond length averages each kind of bond's median. The formation energy is from the elements' crystals and molecules, whose runs had their own cutoff and k-meshes, with no correction. The electrons' responses are plain r²SCAN's. The spectrum is of independent electrons on a finer mesh, with the empty bands raised by HSE06's shift. Tauc's line is fitted where α is 30,000 to 200,000 per cm, and no gap is given where it ends well below the cells' lowest transitions. The index is at 633 nm, from ε∞ in a finite field, with that spectrum's dispersion.", "check_against_measurements": {"summary": "Against measurements on dense films and bulk glasses of oxides and oxynitrides, this method's mean error, and its root-mean-square error in a change, were: density 1% low and 5% (45 cases); Young's modulus 18% low and 21% (29 cases); index 1% high and 3% (34 cases); dielectric constant κ 3% low and 37% (76 cases); Tauc gap 13% low and 23% (31 cases, and 1 with no value). Over amorphous materials of all sorts, they were 1% high and 2% for 50 bond lengths, and 1% high and 13% for 53 coordination numbers. No formation energy or thermal conductivity was compared.", "properties": {"density": {"bar": "met", "least_change_taken_as_resolved": "12%"}, "Young's modulus": {"bar": "missed, with an error in a change of 21% (23% among films), against a bar of 11% and 64% for predicting no change", "least_change_taken_as_resolved": "26%"}, "refractive index": {"bar": "missed, with an error in a change of 4.1% among films, against a bar of 3.5% and 19% for predicting no change", "least_change_taken_as_resolved": "7%"}, "dielectric constant κ": {"bar": "missed, with an error in a change of 37% (45% among films), against a bar of 15% and 90% for predicting no change", "least_change_taken_as_resolved": "57%"}, "Tauc gap": {"bar": "missed, with an error in a change of 23%, against a bar of 9% and 39% for predicting no change", "least_change_taken_as_resolved": "26%"}, "mean bond length": {"bar": "missed, with an error in a change of 2.7% among films, against a bar of 2% and 22% for predicting no change", "least_change_taken_as_resolved": "4%"}, "mean coordination number": {"bar": "missed, with an error in a change of 13% (15% among films), against a bar of 10% and 69% for predicting no change", "least_change_taken_as_resolved": "17%"}}}, "density_g_per_cm3": {"mean": 3.556, "standard_error": 0.043, "cells": 6}, "youngs_modulus_gpa": {"mean": 161.791, "standard_error": 5.024, "cells": 6}, "refractive_index": {"mean": 1.761, "standard_error": 0.011, "cells": 4}, "static_dielectric_constant": {"mean": 10.267, "standard_error": 0.266, "cells": 4}, "tauc_gap_ev": {"mean": 5.611, "standard_error": 0.093, "cells": 4}, "mean_coordination": {"mean": 4.879, "standard_error": 0.055, "cells": 6}, "mean_bond_length_angstrom": {"mean": 1.865, "standard_error": 0.005, "cells": 6}, "formation_energy_ev_per_atom": {"mean": -3.291, "standard_error": 0.003, "cells": 6}, "reuss_lower_bound_on_youngs_modulus_gpa": 149.419, "neighbours": {"Al": {"O": {"number": 4.642, "median_distance_angstrom": 1.808}}, "O": {"Al": {"number": 2.616, "median_distance_angstrom": 1.808}, "Zr": {"number": 0.511, "median_distance_angstrom": 2.159}}, "Zr": {"O": {"number": 6.607, "median_distance_angstrom": 2.159}}}, "spectrum": {"note": "Near and below the gap it includes the defect states that so fast a quench leaves.", "photon_energy_ev": [4.6, 5.1, 5.6, 6.1, 6.6, 7.1, 7.6, 8.1, 8.6], "epsilon_2": [0.0, 0.001, 0.021, 0.14, 0.444, 0.884, 1.35, 1.706, 1.968]}, "notes_on_the_results": {"remarks": ["HSE06's highest filled and lowest empty levels at Γ, which may be a defect's, lie 5.44, 5.55, 5.01, 5.43 eV apart in the cells. It puts the six levels on each side of the gap 1.23 eV further apart, on average, than r²SCAN does.", "Tauc's line is fitted to the cells' mean r²SCAN spectrum of independent electrons, raised by that much, where α is 30,000 to 200,000 cm⁻¹. α first reaches 10,000 cm⁻¹ at 5.95 eV and 100,000 cm⁻¹ at 6.85 eV.", "The cells' own indices are 1.772, 1.730, 1.779, 1.763, and those cells' mean density is 3.589 g/cm³."]}, "run_times": ["melt and quench on the learned potential PET-MAD-S 1.6 (with VASP's single points, to correct its pressure), 6 runs (97 to 100 atoms): 5,887 to 7,781 s each on 4 vCPUs (AMD EPYC).", "r²SCAN+rVV10 relaxation in VASP, 6 runs (97 to 100 atoms): 169 to 332 s each on 16 vCPUs (AMD EPYC, Intel Xeon).", "r²SCAN response to a field in VASP, 4 runs (97 to 100 atoms): 637 to 1,024 s each on 16 vCPUs (AMD EPYC, Intel Xeon).", "r²SCAN+rVV10 force constants in VASP, 4 runs (97 to 100 atoms): 427 to 830 s each on 16 vCPUs (AMD EPYC).", "r²SCAN+rVV10 elastic constants in VASP, 6 runs (97 to 100 atoms): 725 to 1,047 s each on 16 vCPUs (AMD EPYC, Intel Xeon).", "HSE06 levels in VASP, 4 runs (97 to 100 atoms): 125 to 184 s each on 16 vCPUs (AMD EPYC, Intel Xeon).", "r²SCAN optical spectrum in VASP, 4 runs (97 to 100 atoms): 295 to 479 s each on 16 vCPUs (AMD EPYC, Intel Xeon)."]}